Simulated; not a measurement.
{"formula": "RuIn3", "space_group": "P4_2/mnm", "property": "the gap in a hybrid made for molecules, with unscreened exchange at long range", "method": {"name": "a long-range corrected hybrid, starting from the crystal as relaxed in r²SCAN", "program": "dft", "settings": {"hybrid": "LC-wPBE"}, "run_in": "LC-ωPBE", "as_run": ["The DFT code calculated the crystal as relaxed in r²SCAN, with no atom moved, in LC-ωPBE, which has no exact exchange at short range and 100% at long range, on PBE."], "in_general": "CAM-B3LYP (Yanai et al., 2004) and LC-ωPBE (Vydrov and Scuseria, 2006) lack a crystal's screening. Spin–orbit coupling and zero-point motion are left out. Allowing for those, in our tests CAM-B3LYP's gaps were 1 to 3 eV too wide in semiconductors and main-group oxides, and LC-ωPBE's 4 to 5, reaching 5 and 7 with partly filled d shells. CAM-B3LYP was within about 1 eV in alkali halides and alkaline-earth fluorides. The DFT code gives the levels and the moments. Our own scripts find the band edges, taking levels between the k-mesh's points from a like hybrid of shorter range."}, "notes": ["The DFT code calculated the crystal as relaxed in r²SCAN, with no atom moved, in LC-ωPBE, which has no exact exchange at short range and 100% at long range, on PBE."], "structure": {"cell": {"a": 7.023, "c": 7.298}, "sites": [["Ru", "4f", 0.1561, 0.1561, 0], ["In", "4c", 0, 0.5, 0], ["In", "8j", 0.3449, 0.3449, 0.2636]], "relaxed_in": "r²SCAN", "starting_structure": "a calculated one from the Materials Project"}, "values": {"band_gap_by_LC-ωPBE_in_eV": 4.17}, "notes_on_the_results": {"notes": ["Band gap (LC-ωPBE): 4.17 eV, indirect, from a point near k = (0.46, 0.42, 0.5) to a point near k = (0, 0, 0.4). The least direct gap is 4.84 eV, at a point near k = (0.36, 0, 0.25). r²SCAN's own gap is 0.39 eV, and its least direct gap is 0.77 eV. Here k is in the reciprocal axes of the conventional cell."]}, "run_times": {"this_calculation": ["LC-ωPBE single point (16 atoms, 54 k-points): 3.1 min on 16 vCPUs (Intel Xeon).", "The DFT code, double-range-separated hybrid single point with band energies (16 atoms, 54 k-points, bands at 10 k-points): 18 min on 16 vCPUs (Intel Xeon).", "Together these used 5.8 vCPU-hours."]}}